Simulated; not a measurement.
{"formula": "LaYNb", "space_group": "P4/nmm", "property": "optical response and colour of a metal", "method": {"name": "r²SCAN", "program": "dft", "known_error": "In our tests on 21 metals, its reflectance near 633 nm missed the measured one by 4 percentage points in the median, but by 19 to 28 in copper, TiN and AuAl₂, and in an earlier test by 38 in VN."}, "notes": ["The spectrum is that of independent particles, without local fields or spin–orbit coupling. The free electrons' damping isn't calculated, but taken as 0.1 eV. The transitions between bands are smeared by 0.1 eV, and their lifetimes, which would smooth peaks and dips, are left out.", "A reflectance is a flat surface's at normal incidence, and the colour is that of its mirror reflection in daylight. They and ε are means over polarisations. The film is free-standing and has that mean ε, and the sunlight is AM1.5G. The sphere is far smaller than the wavelength, and a value for a range is a mean over photon energy.", "These are the figures of the magnetic order that is given, and can change much with that order. The plasma energy and colour can be far off if the moments are false. r²SCAN misplaces the f levels of La, so the transitions from or to them are unreliable.", "The lowest plasmon is taken as the first energy at which ε₁ rises through zero with an ε₂ under 2, or under 5 if that zero is sharp. The strongest peak of energy loss can lie far higher. Over 8 eV ε₁ often grazes zero, so the plasmon can be many eV wide, and another zero could have counted. Its energy hasn't been tested against measurement.", "The remaining notes are on the crystal's structure and ground state.", "r²SCAN can give a metal moments that are too large, or that the real one lacks, and can choose the wrong order."], "caution": "The crystal's structure or ground state is in some doubt; see the notes after the results.", "values": {"unscreened_plasma_energy_of_free_electrons_eV": 3.4, "least_unscreened_plasma_energy_over_polarisations_eV": 2.48, "polarisation_of_plasmon_and_onset": "across c", "lowest_plasmon_eV": 11.27, "interband_onset_eV": null, "reflectance_percent": {"450 nm": 57, "550 nm": 58, "633 nm": 60, "650 nm": 60}, "permittivity_at_633_nm": {"ε1": -5.0, "ε2": 22}, "interband_ε2": {"0.5 eV": 71, "0.75 eV": 53, "1 eV": 46, "1.25 eV": 38, "1.5 eV": 30, "2 eV": 21, "3 eV": 13, "5 eV": 5.2}, "plasmonic_quality_−ε1/ε2_at_633_nm": 0.23, "colour_CIELAB": {"L*": 81, "a*": 1, "b*": 1, "C*": 2}, "sunlight_absorbed_by_an_opaque_piece_percent": 37, "daylight_through_a_10_nm_film_percent": 22, "width_of_hyperbolic_range_eV": 0.0, "absorption_of_a_small_sphere_in_water_um2_per_um3": {"400 to 700 nm": 16, "700 to 1350 nm": 4.4}, "mean_interband_ε2_from_800_to_2500_nm": 46}, "structure": {"origin_choice": 2, "cell": {"a": 3.586, "c": 13.561}, "sites": [["La", "2c", 0.25, 0.25, 0.1014], ["Y", "2c", 0.25, 0.25, 0.6947], ["Nb", "2c", 0.25, 0.25, 0.4575]], "relaxed_in": "r²SCAN", "starting_structure": "a calculated one from the Alexandria database"}, "ground_state": {"method": "r²SCAN", "program": "dft", "energy_above_hull_meV_per_atom": 121, "magnetic_order": "ferromagnetic", "kind_of_order_is_decided_in_this_method": false}, "notes_on_the_results": {"notes": ["The free electrons' plasma energy is 3.40 eV (3.8 across c and 2.5 along c). The plasmon is given for light polarised across c, where the crystal conducts best. With the transitions between bands, the lowest plasmon lies at 11.27 eV, where that polarisation's ε₁ rises through zero and ε₂, with the free electrons' part, is 1.0.", "For light polarised across c, the ε₂ of the transitions between bands is already over 1 at 0.3 eV, the lowest energy that is looked at, so no onset is given. A clear window, in which it stays under 1 just above the plasmon, is looked for only where the plasmon lies under 5 eV.", "At 633 nm, depending on the polarisation, it reflects 61% across c and 58% along c, a contrast of 3 points.", "The absorption of a small sphere of it in water has no strong, clear peak between 0.5 and 5 eV, but rises to 101 μm² per μm³ by 5 eV. The sphere's plasmon needs ε₁ near −3.5 and a small ε₂.", "From 0.33 eV to 0.99 eV, ε₁ is negative for one polarisation and positive for another. But to count as hyperbolic it has to be larger in size than ε₂ in both, and no such range is 0.05 eV wide. Within that stretch it comes nearest at 0.69 eV, where ε is −13 + 61i across c and 12 + 56i along c.", "The remaining notes are on the crystal's structure and ground state.", "The magnetic order is undecided, since the lowest states are too close to rank with confidence."]}, "run_times": {"this_property": ["r²SCAN single point with independent-particle optics (6 atoms, 512 k-points, 128-point k-mesh for the optics, 130 bands, k·p interpolation between the k-points, spin-polarised): 2.1 min on 4 vCPUs (Intel Xeon)."]}}